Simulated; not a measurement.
{"formula": "Li2PuZr2S6", "space_group": "C2/m", "property": "magnetic ground state among collinear orders", "method": {"name": "r²SCAN", "program": "dft", "known_error": "On compounds of Ce, Yb and the actinides in our tests, it told rightly whether a magnet has a net moment or is an antiferromagnet in 29 of 41, and gave moments to 30 of 43 that have no magnetic order."}, "notes": ["The moments are spins alone, and a site's is that within a sphere whose radius is about 0.4 of its atom's shortest bond.", "The values with spin–orbit coupling rest on a further run, with no atom moved and the spins started along c. All the others leave it out. A small change in an actinide's spin doesn't show that the coupling matters little.", "A partly filled 5f shell has several states in r²SCAN, and a calculation can end in one that is up to 0.1 eV per atom above the lowest, with another gap and another ranking of the magnetic orders. In our tests, r²SCAN's volumes for metals with moments on plutonium ran from 6% too small to 10% too large.", "The moments on plutonium are the spins alone, without the orbital moment, which opposes the spin and is usually as large or larger. The real moments on plutonium, and their order, may be quite different, and in many such metals they vanish. With five 5f electrons plutonium's real moment is about 1 μB at most, and with six it is zero, so a larger spin here doesn't mean a larger real moment.", "DFT can miss strong correlation in the 5f bands of plutonium, so the real states at the Fermi level may be quite different.", "r²SCAN can give a metal moments that are too large, or that the real one lacks, and can choose the wrong order."], "caution": "Some of these results are doubtful; see the notes after them.", "structure": {"cell": {"a": 6.511, "b": 11.504, "c": 6.537, "beta": 109.96}, "sites": [["Li", "4g", 0, 0.1679, 0], ["Pu", "2c", 0, 0, 0.5], ["Zr", "4h", 0, 0.3357, 0.5], ["S", "4i", 0.2679, 0, 0.2541], ["S", "8j", 0.2468, 0.3205, 0.2585]], "relaxed_in": "r²SCAN", "starting_structure": "a calculated one from the Alexandria database"}, "values": {"magnetic_order": "antiferromagnetic", "kind_of_order_is_decided_in_this_method": true, "net_moment_μB_per_formula_unit": 0.0, "site_moments_μB": {"Pu": [4.78, -4.78], "Zr": [0.17, -0.17]}, "with_spin_orbit": {"sizes_of_spin_moments_μB": {"Pu": 4.56, "Zr": 0.18}}, "without_it_on_the_same_k_points": {"sizes_of_spin_moments_μB": {"Pu": 4.78, "Zr": 0.17}}, "list_of_orders": [{"order": "the ground state's order (spins opposed in none of the Pu–Pu pairs at 6.51 Å, all at 6.54 Å and none at 6.61 Å)", "energy_meV_per_magnetic_atom": -9.2}, {"order": "parallel spins", "energy_meV_per_magnetic_atom": 0}, {"order": "spins opposed in none of the Pu–Pu pairs at 6.51 Å, all at 6.54 Å and all at 6.61 Å", "energy_meV_per_magnetic_atom": 16.4}, {"order": "spins opposed in none of the Pu–Pu pairs at 6.51 Å, none at 6.54 Å and all at 6.61 Å", "energy_meV_per_magnetic_atom": 19.7}, {"order": "spins opposed in all of the Pu–Pu pairs at 6.51 Å, all at 6.54 Å and half at 6.61 Å", "energy_meV_per_magnetic_atom": 30}]}, "ground_state": {"method": "r²SCAN", "program": "dft", "energy_above_hull_meV_per_atom": 46}, "notes_on_the_results": {"notes": ["By their coarse meshes of k-points, the list's energies can be several meV off.", "Spins are parallel out to 6.51 Å, and opposed in all of the Pu–Pu pairs at 6.54 Å and in none at 6.61 Å. The spins form alternating (001) layers, 6.1 Å apart. With its spins parallel, the net moment is 5.94 μB per formula unit, which counts the spin outside the spheres too.", "This is the lowest state found from six collinear starts. The list's distances and energies, per Pu, are from rougher runs with fewer k-points, on the structure relaxed from parallel spins. With the full k-points, and relaxed only where that promised a gain, this state lies 8.0 meV per Pu below parallel spins. Relaxing this order promised next to no gain, so its structure is the one to which the parallel start relaxed. The list leaves out further states, from +32 up."]}}